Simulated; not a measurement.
{"formula": "ScAg8Zn2", "space_group": "C2/m", "property": "optical response and colour of a metal", "method": {"name": "r²SCAN", "program": "dft", "known_error": "In our tests on 21 metals, its reflectance near 633 nm missed the measured one by 4 percentage points in the median, but by 19 to 28 in copper, TiN and AuAl₂, and in an earlier test by 38 in VN."}, "notes": ["The spectrum is that of independent particles, without local fields or spin–orbit coupling. The free electrons' damping isn't calculated, but taken as 0.1 eV. The transitions between bands are smeared by 0.1 eV, and their lifetimes, which would smooth peaks and dips, are left out.", "A reflectance is a flat surface's at normal incidence, and the colour is that of its mirror reflection in daylight. They and ε are means over polarisations. The film is free-standing and has that mean ε, and the sunlight is AM1.5G. The sphere is far smaller than the wavelength, and a value for a range is a mean over photon energy.", "r²SCAN puts the filled d bands of Ag too high, so any transitions from them begin too low, in a true metal by some tenths of an eV.", "The lowest plasmon is taken as the first energy at which ε₁ rises through zero with an ε₂ under 2, or under 5 if that zero is sharp. The strongest peak of energy loss can lie far higher. Over 8 eV ε₁ often grazes zero, so the plasmon can be many eV wide, and another zero could have counted. Its energy hasn't been tested against measurement."], "values": {"unscreened_plasma_energy_of_free_electrons_eV": 4.76, "least_unscreened_plasma_energy_over_polarisations_eV": 4.31, "polarisation_of_plasmon_and_onset": "in the direction in which the crystal conducts best", "lowest_plasmon_eV": 8.77, "interband_onset_eV": null, "reflectance_percent": {"450 nm": 70, "550 nm": 71, "633 nm": 72, "650 nm": 72}, "permittivity_at_633_nm": {"ε1": -16, "ε2": 20}, "interband_ε2": {"0.5 eV": 78, "0.75 eV": 58, "1 eV": 54, "1.25 eV": 45, "1.5 eV": 36, "2 eV": 19, "3 eV": 7.4, "5 eV": 4.8}, "plasmonic_quality_−ε1/ε2_at_633_nm": 0.81, "colour_CIELAB": {"L*": 88, "a*": 0, "b*": 1, "C*": 1}, "sunlight_absorbed_by_an_opaque_piece_percent": 28, "daylight_through_a_10_nm_film_percent": 22, "width_of_hyperbolic_range_eV": 0.0, "absorption_of_a_small_sphere_in_water_um2_per_um3": {"400 to 700 nm": 15, "700 to 1350 nm": 3.1}, "mean_interband_ε2_from_800_to_2500_nm": 52}, "structure": {"cell": {"a": 14.409, "b": 4.125, "c": 6.626, "beta": 108.95}, "sites": [["Sc", "2a", 0, 0, 0], ["Ag", "4i", 0.0993, 0, 0.4669], ["Ag", "4i", 0.1832, 0, 0.9196], ["Ag", "4i", 0.3562, 0, 0.7927], ["Ag", "4i", 0.4531, 0, 0.2715], ["Zn", "4i", 0.2738, 0, 0.3542]], "relaxed_in": "r²SCAN", "starting_structure": "a calculated one from the Alexandria database"}, "ground_state": {"method": "r²SCAN", "program": "dft", "energy_above_hull_meV_per_atom": 40, "magnetic_order": "none"}, "notes_on_the_results": {"notes": ["The free electrons' plasma energy is 4.76 eV (5.2 along b, 4.7 at 6° from c and 4.3 nearly perpendicular to the bc plane). The plasmon is given for light polarised in the direction in which the crystal conducts best. With the transitions between bands, the lowest plasmon lies at 8.77 eV, where that polarisation's ε₁ rises through zero and ε₂, with the free electrons' part, is 1.9.", "Up to 8 eV, the mean ε₂ of the transitions between bands has a local peak of 5.1 at 4.6 eV. For light polarised in the direction in which the crystal conducts best, the ε₂ of the transitions between bands is already over 1 at 0.3 eV, the lowest energy that is looked at, so no onset is given. A clear window, in which it stays under 1 just above the plasmon, is looked for only where the plasmon lies under 5 eV.", "At 633 nm, depending on the polarisation, the reflectance runs from 68 to 75%, a contrast of 7 points.", "Between 0.5 and 5 eV, a small sphere of it in water absorbs with its most prominent peak at 3.78 eV, where its cross-section for each volume is 113 μm² per μm³ and ε is −3.2 + 2.7i for the polarisation that absorbs most. The sphere's plasmon needs ε₁ near −3.5 and a small ε₂.", "From 0.70 eV to 0.87 eV, ε₁ is negative for one polarisation and positive for another. But to count as hyperbolic it has to be larger in size than ε₂ in both, and no such range is 0.05 eV wide. Within that stretch it comes nearest at 0.80 eV, where ε is −31 + 62i along b and 6.5 + 65i at 14° from a."]}, "run_times": {"this_property": ["r²SCAN single point with independent-particle optics (11 atoms, 384 k-points, 156 bands, k·p interpolation between the k-points): 96 s on 16 vCPUs (Intel Xeon)."]}}